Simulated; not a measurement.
{"title": "Ligand's decomposition on a metal, on bare Al(111): first Et is adsorbed alone; and in this step it breaks at its C–H bond", "sort": "ligand's decomposition on a metal", "process": "Steps of this sort occur in chemical vapour and atomic layer deposition. These molecules and this surface are one of many combinations that were calculated for comparison, and need not be a working process.", "equation": "Et* → CH₂=CH₂* + H*", "notation": "A star marks what is bound to the surface.", "surface": "bare Al(111), carrying the product of C₂H₆ → Et* + H", "molecules": ["C₂H₆, ethane"], "series": [{"series": "on several surfaces: first Et is adsorbed alone; and in this step it breaks at its C–H bond", "what_changes": "the surface", "here": "bare Al(111)"}, {"series": "on bare Al(111): first L is adsorbed alone; and in this step it breaks at its C–H bond", "what_changes": "the ligand L", "here": "Et"}], "method": {"slab": "The slab was cut from the bulk crystal, with 4 atomic layers. The lowest 2 are held at the bulk's places. The cell has r²SCAN+rVV10's own lattice constants. For this record DFT relaxed all but the 32 held atoms of the slab's 71 (Al₆₄C₂H₅), in a periodic cell of 11.28 by 11.28 Å at 120° (1.10 nm²) that is 25 Å high.", "dft": "Plane-wave PAW DFT in our DFT code, with a cutoff of 510 eV (around which the plane waves fade out), a 3×3 mesh of k-points centred on Γ, Gaussian smearing of 0.2 eV and a dipole correction. Structures were converged on r²SCAN+rVV10's own forces, to 0.03 eV/Å unless a doubt says otherwise, by our optimiser, in which a learned potential only chooses the next point. Each energy is then a single point with a search for lower electronic states, magnetic ones included. The values in rev-vdW-DF2 and RPBE are such single points on r²SCAN+rVV10's structures, and not those methods' own minima or saddles. RPBE has no dispersion term, so can put a state that dispersion binds, as it does a large adsorbed molecule, far too high.", "search": "Paths were searched with the potential PET-MAD (PET-MAD-S 1.6, learned from r²SCAN without spin), with D3(BJ) added. From 9 choices of reacting atoms it relaxed 211 poses with the bonds half made, tried to climb from 23 of them to saddles, and drove the bonds from 20 other starts, and found 20 paths, repeats included. The choices were of these sorts: with the ligand's H brought to an Al atom bonded to several Al; with the ligand's H brought to an Al atom bonded to several Al and one C. A second learned potential made 131 further searches for saddles. 4 of the lowest paths were then tried in DFT. The record gives one that runs downhill from the gas if there is one, and otherwise the lowest, preferring those without side reactions. Each saddle has a negative curvature in DFT, and was followed down on both sides. A lower path, or another reaction altogether, may exist.", "zero_point_terms": "They are harmonic, from the vibrations of 8 atoms at and around the reacting bonds, with all the others held. Each is for r²SCAN+rVV10's own states, and needn't suit a method whose value is between others.", "warnings": "The optimiser's points go through the program's interface for dynamics, which can warn of a trajectory's energy whenever the search jumps to an unrelated structure. A real change of electronic state at a given structure shows against its single point, and is then listed as a doubt."}, "known_errors": ["This sort of step passed our check against measurements. Against 3 measured barriers to breaking a C–H bond of an alkyl or of formate, on Cu and Al, with zero-point terms added, r²SCAN+rVV10 was off by 0.17 eV on average (16% of their mean size), and too low in each. On the same structures the error was 0.20 eV (19%) in rev-vdW-DF2, 0.23 eV (22%) in RPBE. Of 2 differences over 0.3 eV between those cases, r²SCAN+rVV10 had the right sign in 2, and was off by 0.21 eV (30%) on average. One reference rests on a desorption peak with an assumed prefactor, and no other bond or metal was checked.", "In 97 random steps of this kind, searched with one potential, a second search with twice the tries found a path more than 0.1 eV lower, or one with no barrier, in 16, where barriers averaged 0.9 eV. Three slower ones hadn't ended, and neither search can find a mechanism that wasn't among its routes.", "On our structures, mostly of non-metals, VASP's single points repeated 133 of r²SCAN+rVV10's barriers to 0.008 eV on average (1% of their mean size), and 159 reaction energies to 0.012 eV (1%). A finer k-mesh moved such values by under 0.01 eV on average (under 1%), and by 0.17 eV at most.", "Energies are electronic ones, extrapolated to no smearing, with no zero-point, thermal or entropy terms and no spin–orbit coupling. They hold for this slab and coverage, and the slab's size wasn't varied for this case."], "reacting_bonds": {"site_and_mechanism": "with the ligand's H brought to an Al atom bonded to several Al and one C (as the search began, since a pair that it drew together doesn't meet on the path)", "bonds_to_break": ["C66–H71"], "pairs_that_the_search_drew_together": ["H71–Al51"], "bonds_free_to_break_or_stay": ["C65–Al51"]}, "outcome": "One saddle was found on the path.", "values": [{"quantity": "barrier", "definition": "The energy of the saddle less that of the surface before the step.", "eV": {"r²SCAN+rVV10": 1.53, "rev-vdW-DF2": 1.45, "RPBE": 1.52}, "agreement": "The slab's 2 methods with dispersion span 0.08 eV, or 5% of r²SCAN+rVV10's value.", "zero_point_term_to_add_eV": {"r²SCAN+rVV10": -0.18}}, {"quantity": "reverse barrier", "definition": "The energy of the saddle less that of the path's end.", "eV": {"r²SCAN+rVV10": 0.27, "rev-vdW-DF2": 0.27, "RPBE": 0.4}, "agreement": "The slab's 2 methods with dispersion span 0.00 eV, or 0% of r²SCAN+rVV10's value.", "zero_point_term_to_add_eV": {"r²SCAN+rVV10": -0.01}}, {"quantity": "reaction energy", "definition": "The energy of the path's end less that of the surface before the step. It's negative where the step releases energy. The product is the minimum in which this path ends, and may not be the lowest.", "eV": {"r²SCAN+rVV10": 1.26, "rev-vdW-DF2": 1.18, "RPBE": 1.13}, "agreement": "The slab's 2 methods with dispersion agree on the sign, and span 0.08 eV, or 6% of r²SCAN+rVV10's value. RPBE, without dispersion, has the same sign as r²SCAN+rVV10.", "zero_point_term_to_add_eV": {"r²SCAN+rVV10": -0.16}}, {"quantity": "reaction energy to the lowest product found", "definition": "The same equation's energy, to the lowest product of a separate search over sites and conformers, which a learned potential proposed and DFT relaxed. No path to that product was calculated. This case's series take this value. Its route or site, before it relaxed: with the ligand's H brought to an Al atom bonded to several Al. In it C65 is bonded to H68, H67, C66 and Al51; C66 is bonded to H69, H70, C65 and Al56; H71 is bonded to Al52, Al56 and Al51. It's the lower of the two in r²SCAN+rVV10, but in RPBE the product of the plain reaction energy lies lower.", "eV": {"r²SCAN+rVV10": 1.05, "rev-vdW-DF2": 0.94, "RPBE": 1.21}, "agreement": "The slab's 2 methods with dispersion agree on the sign, and span 0.11 eV, or 10% of r²SCAN+rVV10's value. RPBE, without dispersion, has the same sign as r²SCAN+rVV10."}], "rate_constants": {"about": "log₁₀ of rates in s⁻¹ over one saddle at one site, by harmonic transition-state theory. Each takes its method's energies, and r²SCAN+rVV10's quantum vibrations of the atoms that the zero-point terms cover, with those under 50 cm⁻¹ raised to that. The spread is that of the methods with dispersion. It isn't the whole error, since tunnelling, other paths, anharmonic motion and the other atoms' entropy are left out. None is given where a barrier is too low for the theory, or from a molecule that the method binds by under 3kT. They haven't been checked against measurements, and aren't rates of growth or etching.", "tables": [{"of": "From the surface before the step over the saddle.", "rates": [{"celsius": 100, "log10_per_second": {"r²SCAN+rVV10": -5.7, "rev-vdW-DF2": -4.6, "RPBE": -5.6}, "spread_in_decades": 1.1}, {"celsius": 200, "log10_per_second": {"r²SCAN+rVV10": -1.7, "rev-vdW-DF2": -0.9, "RPBE": -1.6}, "spread_in_decades": 0.8}, {"celsius": 300, "log10_per_second": {"r²SCAN+rVV10": 0.9, "rev-vdW-DF2": 1.6, "RPBE": 1.0}, "spread_in_decades": 0.7}, {"celsius": 400, "log10_per_second": {"r²SCAN+rVV10": 2.7, "rev-vdW-DF2": 3.3, "RPBE": 2.8}, "spread_in_decades": 0.6}]}, {"of": "Backwards from the path's end over the saddle.", "rates": [{"celsius": 100, "log10_per_second": {"r²SCAN+rVV10": 7.9, "rev-vdW-DF2": 7.9, "RPBE": 6.3}, "spread_in_decades": 0.0}, {"celsius": 200, "log10_per_second": {"r²SCAN+rVV10": 8.7, "rev-vdW-DF2": 8.6, "RPBE": 7.3}, "spread_in_decades": 0.1}, {"celsius": 300, "log10_per_second": {"r²SCAN+rVV10": 9.1, "rev-vdW-DF2": 9.1, "RPBE": 8.0}, "spread_in_decades": 0.0}, {"celsius": 400, "log10_per_second": {"r²SCAN+rVV10": 9.4, "rev-vdW-DF2": 9.4, "RPBE": 8.5}, "spread_in_decades": 0.0}]}]}, "states": {"about": "All of these are r²SCAN+rVV10's, unless a key names another method. An atom's number is its place in the cell, and a bonded neighbour is any atom within about 1.3 times the sum of the covalent radii, which at a saddle can be a mere contact. Energies count from the surface before the step, with any arriving gas far away. An imaginary wavenumber is from DFT's curvature along a direction that the optimiser's model gave, so its size is a lower limit. Stiff vibrations are the harmonic ones above 1300 cm⁻¹, of the atoms around the reacting bonds alone. Bader's charges are left out where their basins were doubtful, and on a slab with covalent bonds between like atoms, where their signs can mislead. Löwdin's are on another scale, and are too positive by the electrons that their orbitals miss, as their mean shows. The dipole is the whole cell's, and is positive where its positive end is on top.", "in_order": [{"state": "the surface before the step", "is": "a minimum", "energy_eV": 0.0, "lengths_Å": {"C66–H71": 1.1, "H71–Al51": 4.01, "C65–Al51": 2.02}, "bonded_neighbours_Å": {"Al51": "C65 2.02, Al52 2.87, Al56 2.87, Al63 2.88, Al50 2.88, Al62 2.88, Al55 2.88", "C65": "H68 1.10, H67 1.10, C66 1.53, Al51 2.02", "C66": "H69 1.09, H71 1.10, H70 1.10, C65 1.53", "H71": "C66 1.10"}, "loewdin_charges_e": {"Al51": 0.28, "C65": -0.56, "C66": -0.42, "H71": 0.2, "mean of all atoms": 0.05}, "work_function_eV": 4.13, "dipole_e_Å": 0.0}, {"state": "the path's start", "is": "a minimum", "energy_eV": 0.0, "lengths_Å": {"C66–H71": 1.09, "H71–Al51": 3.24, "C65–Al51": 2.02}}, {"state": "the saddle", "is": "a saddle", "energy_eV": 1.53, "lengths_Å": {"C66–H71": 1.89, "H71–Al51": 3.01, "C65–Al51": 2.47}, "imaginary_wavenumber_per_cm": 407, "stiff_vibrations_per_cm": [1449, 1492, 1594, 3099, 3137, 3189, 3232], "bonded_neighbours_Å": {"Al51": "C65 2.47, 9 Al at 2.81 to 2.97", "C65": "H68 1.08, H67 1.08, C66 1.37, Al51 2.47", "C66": "H69 1.08, H70 1.08, C65 1.37", "H71": "Al52 1.66"}, "loewdin_charges_e": {"Al51": 0.17, "C65": -0.4, "C66": -0.22, "H71": -0.11, "mean of all atoms": 0.05}, "work_function_eV": 3.88, "dipole_e_Å": 0.15, "other_bonds_since_the_reactants": "Al52–H71 formed"}, {"state": "the path's end", "is": "a minimum", "energy_eV": 1.26, "lengths_Å": {"C66–H71": 3.2, "H71–Al51": 3.48, "C65–Al51": 3.61}, "stiff_vibrations_per_cm": [1370, 1467, 1661, 1714, 3114, 3127, 3191, 3220], "bonded_neighbours_Å": {"Al51": "9 Al at 2.81 to 2.86", "C65": "H68 1.08, H67 1.08, C66 1.33", "C66": "H69 1.08, H70 1.08, C65 1.33", "H71": "Al52 1.62"}, "loewdin_charges_e": {"Al51": 0.09, "C65": -0.28, "C66": -0.28, "H71": -0.14, "mean of all atoms": 0.05}, "work_function_eV": 4.17, "dipole_e_Å": -0.03, "other_bonds_since_the_reactants": "Al52–H71 formed"}]}, "structures": {"about": "Positions in Å of the reacting groups and the atoms that hold them, with the vacuum along +z. The slab is periodic in its plane, so two bonded atoms may be printed a cell apart. The minima and saddles are r²SCAN+rVV10's.", "the path's start": "Al34 2.82 0.03 10.61; Al35 1.44 2.43 10.60; Al39 4.20 2.43 10.61; Al50 4.24 -0.82 12.87; Al51 2.81 1.63 13.39; Al52 1.41 4.08 12.85; Al55 5.65 1.62 12.86; Al56 4.23 4.08 12.87; Al62 1.40 -0.82 12.87; Al63 -0.01 1.62 12.86; C65 2.86 1.60 15.41; C66 1.81 2.45 16.14; H67 2.78 0.55 15.72; H68 3.87 1.92 15.71; H69 1.91 2.37 17.22; H70 0.79 2.13 15.88; H71 1.89 3.51 15.88", "the saddle": "Al34 2.81 0.02 10.60; Al35 1.43 2.46 10.63; Al39 4.22 2.43 10.58; Al50 4.24 -0.81 12.87; Al51 2.84 1.62 13.09; Al52 1.39 4.11 13.04; Al55 5.67 1.62 12.85; Al56 4.25 4.07 12.85; Al62 1.40 -0.84 12.87; Al63 -0.02 1.61 12.86; C65 2.89 1.60 15.56; C66 2.19 2.68 16.02; H67 2.42 0.62 15.53; H68 3.97 1.62 15.57; H69 2.69 3.58 16.34; H70 1.14 2.59 16.28; H71 1.55 3.83 14.67", "the path's end": "Al34 2.81 0.00 10.57; Al35 1.41 2.47 10.60; Al39 4.23 2.44 10.57; Al50 4.23 -0.82 12.87; Al51 2.83 1.62 12.88; Al52 1.41 4.07 13.21; Al55 5.65 1.62 12.88; Al56 4.24 4.07 12.87; Al62 1.41 -0.82 12.88; Al63 -0.01 1.62 12.87; C65 3.51 0.49 16.24; C66 2.79 1.61 16.23; H67 3.05 -0.49 16.22; H68 4.59 0.52 16.26; H69 3.25 2.59 16.26; H70 1.70 1.59 16.22; H71 1.40 4.13 14.83"}, "run_times": ["search for the lowest product with the learned potential PET-MAD and D3(BJ), 2 runs (71 to 72 atoms): 134 to 517 s each on 16 vCPUs (Intel Xeon).", "first guesses at the step's saddles with the learned potential PET-MAD and D3(BJ), 2 runs (71 to 72 atoms): 147 to 380 s each on 16 vCPUs (AMD EPYC).", "relaxations with a learned potential, and not DFT, 2 runs (71 atoms): 8 to 21 s each on one shared H100.", "checks of the proposed structures with the learned potential PET-MAD and D3(BJ), 3 runs (71 to 72 atoms): 19 to 67 s each on 8 vCPUs (AMD EPYC).", "r²SCAN+rVV10 relaxation in our DFT code, with the learned potential PET-MAD choosing the steps, 9 runs (64 to 71 atoms): 28 to 300 s each on 16 vCPUs (AMD EPYC, Intel Xeon).", "r²SCAN+rVV10 single point in our DFT code, with a search for lower electronic states, 12 runs (64 to 71 atoms): 92 to 366 s each on 16 vCPUs (AMD EPYC, AMD EPYC 9755, Intel Xeon, Intel Xeon Platinum 8488C).", "r²SCAN+rVV10 relaxation of a molecule in our DFT code, with the learned potential PET-MAD choosing the steps (8 atoms): 16 s on 8 vCPUs (AMD EPYC).", "r²SCAN+rVV10 single point of a molecule in our DFT code, with a search for lower electronic states (8 atoms): 13 s on 8 vCPUs (AMD EPYC).", "search for the step's paths with the learned potential PET-MAD and D3(BJ) (71 atoms): 2,806 s on 16 vCPUs (AMD EPYC).", "searches for saddles and their ends with a learned potential, and not DFT, 3 runs (71 atoms): 6 to 33 s each on one shared H100.", "turning groups about their bonds, with no energies: 3 s on 4 vCPUs (AMD EPYC).", "r²SCAN+rVV10 search for saddles and their ends in our DFT code, with the learned potential PET-MAD choosing the steps (71 atoms): 724 s on 16 vCPUs (AMD EPYC).", "rev-vdW-DF2 single point in our DFT code, with a search for lower electronic states, 2 runs (71 atoms): 64 to 101 s each on 16 vCPUs (AMD EPYC).", "RPBE single point in our DFT code, with a search for lower electronic states, 2 runs (71 atoms): 60 to 168 s each on 16 vCPUs (AMD EPYC, Intel Xeon).", "rev-vdW-DF2 single points on 2 structures in our DFT code, with a search for lower electronic states (71 atoms): 172 s on 16 vCPUs (AMD EPYC).", "RPBE single points on 2 structures in our DFT code, with a search for lower electronic states (71 atoms): 346 s on 16 vCPUs (Intel Xeon).", "r²SCAN+rVV10 force constants by finite differences in our DFT code, 3 runs (71 atoms): 657 to 960 s each on 16 vCPUs (AMD EPYC, Intel Xeon)."]}